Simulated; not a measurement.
{"formula": "Mg4Ru", "space_group": "I4/m", "property": "orbital make-up of the electronic states", "method": {"name": "r²SCAN, with Löwdin's projections of the states", "program": "our DFT code", "known_error": "In our tests on 61 crystals, our DFT code and VASP agreed within 0.05 eV on a centre and 1 point on a share nine times in ten, but another choice of orbitals often changes a share by 10 to 60% of itself, and typically moves a centre by 0.1 eV, or by 0.3 for an early metal's d and 0.7 for a metal's p."}, "notes": ["Our DFT code projects the states on free atoms' orbitals, made orthogonal by Löwdin's method, and our own script averages over energy, so counts and shares are approximate.", "A shell's centre is the mean energy of the middle 80% of its filled states, over all its element's atoms, and its marks are the means around their 10% and 90% points. Its count includes its share of the bonds, so a formally empty shell has one too.", "Energies are from the Fermi level, and states are counted down to −12 eV. A shell may have gaps between its marks, so its centre is a mean and needn't be a level. Weight in a distant band can pull a mark far out, and the centre too.", "Densities of states are of both spins, and are converged to about 5%, except beside narrow peaks and in dips. Those at the Fermi level are averaged over about 0.1 eV, so beside a steep edge they take in its tail."], "caution": "Some of these results are doubtful; see the notes after them.", "values": {"filled_shells": {"Ru 4d": {"electrons_per_atom": 8.2, "centre_eV": -1.39, "lower_mark_eV": -2.7, "upper_mark_eV": -0.5}}, "states_at_the_fermi_level_per_eV_per_atom": 0.43, "mean_states_per_eV_per_atom_in_ranges_from_the_fermi_level": {"−1.5 to 0 eV": 0.99, "−0.3 to 0 eV": 0.56, "0 to 0.3 eV": 0.38, "0 to 1.5 eV": 0.31}, "shares_at_the_fermi_level_percent": {"Ru 4d": 38, "the rest": 62}, "states_at_the_fermi_level_per_eV_per_atom_of_its_element": {"Ru 4d": 0.8}}, "structure": {"cell": {"a": 7.423, "c": 3.39}, "sites": [["Mg", "8h", 0.2297, 0.4135, 0], ["Ru", "2a", 0, 0, 0]], "relaxed_in": "r²SCAN", "starting_structure": "a calculated one from the Alexandria database"}, "ground_state": {"method": "r²SCAN", "program": "our DFT code", "energy_above_hull_meV_per_atom": 51, "magnetic_order": "none"}, "notes_on_the_results": {"notes": ["Within 1.5 eV of the Fermi level the density of states, per eV and atom and averaged over about 0.1 eV, is highest (1.78) at −1.30 eV. It stays above half of that from −1.53 to −0.88 eV, which reaches beyond those 1.5 eV. Within 1.5 eV of the Fermi level it is lowest (0.15) at +1.45 eV.", "The rest of the states lies in shells that aren't named, such as most elements' outer s, or in no orbital, as between the atoms. At the Fermi level it is so large that the named shells are a poor description. Most metals' empty p shells aren't projected on, so their neighbours' counts and shares take in part of that weight.", "The remaining notes are on the crystal's structure and ground state.", "The crystal's relaxation moved far from the starting structure."]}, "run_times": {"this_property": ["Our DFT code, r²SCAN single point with density of states (5 atoms, 12×12×12 k-mesh, 21×21×21 k-mesh for the density of states): 28 s on 16 vCPUs (AMD EPYC)."]}}